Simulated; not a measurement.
{"formula": "Sr2ScGaTe5", "space_group": "Cmc2_1", "property": "band gap under pressure", "method": {"name": "r²SCAN+rVV10, from cells of slightly less and more volume with the shape and atoms relaxed, at 0 K", "program": "dft", "known_error": "In our tests of r²SCAN on nine mostly stiff crystals without moments, the gap's dE/d ln V was on average 1.0 eV from the measured one and its dE/dP 7 meV per GPa, though a soft crystal's error per GPa can be many times that."}, "notes": ["The slopes leave out spin–orbit coupling, which can change them.", "The remaining notes are on the crystal's structure and ground state.", "Without spin–orbit coupling, a narrow gap in r²SCAN+rVV10 of a compound of Sb, Te, Hg or Tl can be too wide as well as too narrow.", "With spin–orbit coupling a gap in r²SCAN+rVV10 is usually too narrow, so it needn't be nearer the real one than the gap without."], "caution": "Some of these results are doubtful; see the notes after them.", "structure": {"cell": {"a": 4.292, "b": 19.579, "c": 13.624}, "sites": [["Sr", "4a", 0, 0.1202, 0], ["Sr", "4a", 0, 0.1281, 0.3635], ["Sc", "4a", 0, 0.207, 0.6594], ["Ga", "4a", 0, 0.4388, 0.2514], ["Te", "4a", 0, 0.0488, 0.6376], ["Te", "4a", 0, 0.2923, 0.0162], ["Te", "4a", 0, 0.3093, 0.313], ["Te", "4a", 0, 0.3523, 0.6796], ["Te", "4a", 0, 0.4983, 0.9162]], "relaxed_in": "r²SCAN+rVV10", "starting_structure": "a calculated one from the Alexandria database"}, "values": {"gap_slope_with_pressure_meV_per_GPa": -10.8, "gap_slope_with_log_volume_eV": 0.39, "least_direct_gap_slope_with_log_volume_eV": 0.39, "hydrostatic_bulk_modulus_GPa": 36.2}, "ground_state": {"method": "r²SCAN+rVV10", "program": "dft", "energy_above_hull_meV_per_atom": 16, "band_gap_eV": 0.96, "band_gap_with_spin_orbit_eV": 0.7, "magnetic_order": "none"}, "notes_on_the_results": {"notes": ["With 2% less and more volume (steps of 0.02 in ln V), and the shape and atoms relaxed, the pressure changes by +0.76 and −0.69 GPa, which is a bulk modulus of 36.2 GPa. Each 1% of volume changes a by 0.23%, b by 0.43% and c by 0.33%.", "The r²SCAN+rVV10 gap changes by −12 meV when squeezed and by +4 meV when stretched, so dE/d ln V is 0.39 eV and dE/dP is −10.8 meV per GPa. The two sides differ, so that slope is rough.", "The gap stays direct, so the least direct gap has nearly the same slope.", "A slope of under 1 eV in the volume is within the method's error, so even its sign is unsure."]}, "run_times": {"this_property": ["r²SCAN+rVV10 relaxation in a fixed cell, 8 runs (18 atoms, 80 k-points): from 31 s (1 step) to 2.3 min (7 steps) on 16 vCPUs (Intel Xeon), summing to 9.6 min.", "r²SCAN+rVV10 single point with band energies, 3 runs (18 atoms, 80 k-points, bands at 21 k-points): 28 to 42 s each on 16 vCPUs (Intel Xeon), summing to 99 s.", "Together these used 3.0 vCPU-hours."]}}